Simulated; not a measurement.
{"formula": "MnRh3H4", "space_group": "Pm-3m", "property": "magnetic ground state among collinear orders", "method": {"name": "r²SCAN", "program": "dft", "known_error": "On metals of V to Ni other than oxides and halides in our tests, it told rightly whether a magnet has a net moment or is an antiferromagnet in 82 of 96, made strong magnets' net moments 14% too large on average, and gave moments to 13 of 22 that have no magnetic order. Its competing phases and elements may have used any of our builds. Put on one zero, their energies agreed within 0.13 meV per atom in nine of ten, but about one magnetic run in fifty ended in another state."}, "notes": ["The moments are spins alone, and a site's is that within a sphere whose radius is about 0.4 of its atom's shortest bond.", "The polarisation is averaged over about 0.1 eV.", "Moments that are too large can reverse the polarisation's sign, as they do in iron.", "In our tests r²SCAN made most magnetic metals' net moments too large, a few by over half. A weak moment can be several times too large, and even a large one may not be real."], "caution": "Some of these results are doubtful; see the notes after them.", "structure": {"cell": {"a": 4.013}, "sites": [["Mn", "1a", 0, 0, 0], ["Rh", "3c", 0, 0.5, 0.5], ["H", "1b", 0.5, 0.5, 0.5], ["H", "3d", 0.5, 0, 0]], "relaxed_in": "r²SCAN", "starting_structure": "a calculated one from the Alexandria database"}, "values": {"magnetic_order": "ferromagnetic", "kind_of_order_is_decided_in_this_method": true, "net_moment_μB_per_formula_unit": 5.78, "magnetisation_T": 1.04, "site_moments_μB": {"Mn": 3.56, "Rh": 0.53}, "spin_polarisation_at_fermi_level_percent": 11, "list_of_orders": [{"order": "parallel spins", "energy_meV_per_magnetic_atom": 0}, {"order": "spins opposed in 1/6 of the Mn–Mn pairs at 4.01 Å", "energy_meV_per_magnetic_atom": 30}, {"order": "spins opposed in 1/3 of the Mn–Mn pairs at 4.01 Å", "energy_meV_per_magnetic_atom": 37}, {"order": "spins opposed in 2/3 of the Mn–Mn pairs at 4.01 Å", "energy_meV_per_magnetic_atom": 46}, {"order": "spins opposed in all of the Mn–Mn pairs at 4.01 Å", "energy_meV_per_magnetic_atom": 95}]}, "ground_state": {"method": "r²SCAN", "program": "dft", "energy_above_hull_meV_per_atom": 0}, "notes_on_the_results": {"notes": ["By their coarse meshes of k-points, the list's energies can be several meV off.", "This is the lowest state found from six collinear starts. The list's distances and energies, per Mn, are from rougher runs with fewer k-points, on the structure relaxed from parallel spins. With the two compared states relaxed and with the full k-points, the best other state of short period (spins opposed in 1/3 of the pairs at 4.01 Å) lies 40 meV per Mn higher. An order that turns over less often, as with two layers up and two down, or unevenly, as with one spin in four, lies closer to parallel spins, at +30 meV per Mn in the rougher runs, but isn't counted as the best other state."]}}